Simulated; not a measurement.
{"formula": "Sr2CaMoO6", "space_group": "Fm-3m", "property": "elastic stiffness", "method": {"name": "r²SCAN, from the stresses under strains of about 1% with the atoms relaxed, at 0 K", "program": "dft", "known_error": "In our tests of r²SCAN on semiconductors and insulators without moments, the bulk modulus was typically 6% from the measured one (167 crystals), and the shear modulus 4%, mostly too high (57)."}, "notes": ["The constants are the independent ones, in Voigt's notation.", "The first three moduli are a polycrystal's, as Hill's means of Reuss's and Voigt's bounds, and they give the sound speeds and the Debye temperature. The hydrostatic bulk modulus is a single crystal's, in the limit of zero pressure. The minimum conductivity is Cahill's estimate of what vibrations alone would carry in the same solid fully disordered, at high temperature, and isn't the crystal's.", "An elastically stable crystal can still have unstable vibrations.", "The remaining notes are on the crystal's structure and ground state.", "A real form can lie above another if it is made at high pressure or temperature. DFT can also misrank two forms, as r²SCAN puts rutile above anatase, and hcp Co above bcc.", "The gap in r²SCAN is typically 20 to 30% too narrow, by our tests."], "caution": "Some of these results are doubtful; see the notes after them.", "structure": {"cell": {"a": 8.247}, "sites": [["Sr", "8c", 0.25, 0.25, 0.25], ["Ca", "4a", 0, 0, 0], ["Mo", "4b", 0.5, 0.5, 0.5], ["O", "24e", 0.2689, 0, 0]], "relaxed_in": "r²SCAN", "starting_structure": "a calculated one from the Materials Project"}, "values": {"bulk_modulus_GPa": 127, "shear_modulus_GPa": 49.8, "young_modulus_GPa": 132, "poisson_ratio": 0.33, "elastically_stable": true, "elastic_constants_GPa": {"C11": 264, "C12": 58.3, "C44": 29.2}, "density_g_per_cm3": 4.82, "hydrostatic_bulk_modulus_GPa": 127, "bulk_modulus_bounds_GPa": [127, 127], "shear_modulus_bounds_GPa": [40.9, 58.7], "universal_anisotropy_index": 2.2, "bulk_over_shear_modulus": 2.55, "young_moduli_along_x_y_z_GPa": [243, 243, 243], "linear_compressibilities_along_x_y_z_per_TPa": [2.63, 2.63, 2.63], "longitudinal_sound_speed_km_per_s": 6.33, "transverse_sound_speed_km_per_s": 3.21, "mean_sound_speed_km_per_s": 3.6, "debye_temperature_K": 445, "minimum_lattice_thermal_conductivity_W_per_m_K": 1.2}, "ground_state": {"method": "r²SCAN", "program": "dft", "energy_above_hull_meV_per_atom": 68, "magnetic_order": "none"}, "notes_on_the_results": {"notes": ["The crystal is so anisotropic that its polycrystal's shear modulus, and what follows from that, is only a rough guide.", "The remaining notes are on the crystal's structure and ground state.", "The crystal lies 68 meV per atom above another structure of this formula, a measured one (COD 1536764) in space group P2_1/c."]}, "run_times": {"this_property": ["r²SCAN relaxation in a fixed cell for the elastic constants, 3 runs (10 atoms, 5×5×5 k-mesh): from 8 s (1 step) to 22 s (4 steps) on 4 vCPUs (AMD EPYC), summing to 52 s."]}}